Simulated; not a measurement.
{"formula": "Mg2V2O7", "space_group": "C2/m", "property": "band gap", "method": {"name": "HSE06, without phonons or spin–orbit coupling, but for the values that name the coupling", "program": "dft", "known_error": "In our tests on 25 oxides of early transition metals to which it gave 2 to 4 eV, HSE06 missed the measured gap, mostly an edge of absorption, by 0.4 eV on average, and was usually too wide."}, "notes": ["HSE06's band edges were sought on its k-mesh, at points where the ground state's bands lie at or near their edges, and where its own levels pointed to a narrower gap. So a place that symmetry doesn't fix is usually taken from those bands, and is only rough.", "Coordinates of k are in the reciprocal axes of the conventional cell."], "structure": {"cell": {"a": 6.379, "b": 8.611, "c": 4.94, "beta": 102.49}, "sites": [["Mg", "4g", 0, 0.315, 0], ["V", "4i", 0.2449, 0, 0.3963], ["O", "2c", 0, 0, 0.5], ["O", "4i", 0.4184, 0, 0.7222], ["O", "8j", 0.2302, 0.165, 0.2063]], "relaxed_in": "r²SCAN", "starting_structure": "a calculated one from the Alexandria database"}, "values": {"band_gap_eV": 3.99, "gap_type": "indirect", "valence_top_at": "Γ", "conduction_bottom_at": "zone-boundary point k = (0.5, 0.5, 0)", "least_direct_gap_eV": 4.18, "least_direct_gap_at": "near k = (0.48, 0.05, 0.07)", "band_gap_with_spin_orbit_eV": 3.99}, "ground_state": {"method": "r²SCAN", "program": "dft", "energy_above_hull_meV_per_atom": 14, "band_gap_eV": 2.86, "magnetic_order": "none"}, "notes_on_the_results": {"notes": ["Spin–orbit coupling doesn't change the gap in r²SCAN on this structure, and so is taken not to change HSE06's.", "The remaining notes are on the crystal's structure and ground state.", "The crystal lies 14 meV per atom above another structure of this formula, a measured one (COD 9009746) in space group P2_1/c."]}, "run_times": {"this_property": ["HSE06 single point with band energies (11 atoms, 80 k-points, bands at 5 k-points): 19 s on 16 vCPUs (AMD EPYC).", "r²SCAN+SOC single point with band energies (11 atoms, 80 k-points, with a search for the band edges over many further k-points): 9 s on 16 vCPUs (AMD EPYC).", "Together these used 7.5 vCPU-minutes.", "Of these, the runs added for a study of the band edges with spin–orbit coupling (methods run: r²SCAN+SOC) used 2.4 vCPU-minutes.", "A calculation may also rest on runs that weren't added for it."]}}